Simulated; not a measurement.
{"material": "RuAl(110) on Ta₂O₅(100) (B-type pentoxide structure)", "family": "metal films on ceramics with which they would react", "design": {"metal": "RuAl(110)", "substrate": "Ta2O5(100)"}, "interface": "RuAl(110) on Ta₂O₅(100) (B-type pentoxide structure)", "metal_structure": "caesium chloride", "model": "A clean film on a clean face, at 0 K. It is strained to a common cell with at least six of its atoms to a layer, and never to a smaller one or a multiple of that, even where the two lattices match, so it usually meets the face at many different sites. The work of adhesion is the work to part them, or twice the metal's surface energy if that is less. The contact angle follows from it by the Young–Dupré equation.", "method": "r²SCAN+rVV10 with PAW at 450 eV, in the DFT code. The learned potential PET-MAD searched for the face's reconstruction and the film's placing, and DFT relaxed the lowest that it found, with the ceramic's lower half held and the film's outer layers rigid. There is no dipole correction. Each material's crystal and surface energy, and an insulator's band edges, were calculated once beforehand, and aren't among this design's timed runs.", "check_against_measurements": {"summary": "This method failed its check. On 45 pairs that would react, changes in the work of adhesion were 1.3 J/m² from those of liquid drops, mostly read at second hand, where 0.45 was allowed and predicting none gives 0.94. Under half of the large changes had the right sign. The drops' works were divided by 0.78, for temperature. A real drop lies on the products of its reaction, while this film lies on the unreacted crystal. The angle was not scored, and the height and any barrier are unchecked.", "properties": {}}, "known_limit": "The work to part is the strained film's, while the metal's surface energy is the unstrained one. The contact angle, the cap on the work of adhesion and any interface energy therefore mix the two, and may be biased where the strain changes the film's area by over 5%, as it does in this cell. The size of that bias wasn't calculated.", "warnings": ["A barrier below about 1 eV may be no barrier at all, since r²SCAN's Fermi level stops near its own conduction edge, which lies up to 0.8 eV below HSE06's.", "There is no Hubbard U, and no spin unless the metal is a magnet, so electrons that pass to the oxide's cations are poorly described.", "The film is perfectly ordered, and none of its elements is let gather at a face. Its contact angle is only formal."], "work_of_adhesion_J_per_m2": 1.44, "work_to_part_J_per_m2": 1.44, "work_to_part_before_sides_relax_J_per_m2": 2.23, "work_to_part_by_PET_MAD_J_per_m2": 1.07, "given_back_as_sides_relax_J_per_m2": {"film": 0.09, "ceramic": 0.7}, "contact_angle_degrees": 118, "metal_surface_energy_J_per_m2": 2.7, "ceramic_surface_energy_mean_of_both_faces_J_per_m2": 1.26, "first_layer_above_highest_ceramic_atom_angstrom": 1.69, "first_layer_to_nearest_ceramic_atom": {"Al–O": {"least_angstrom": 1.87, "mean_angstrom": 2.41, "film_atoms": 6, "film_atoms_near_the_least": 3, "near_means_within_angstrom": 0.35}, "Al–Ta": {"least_angstrom": 2.9, "mean_angstrom": 3.08, "film_atoms": 6, "film_atoms_near_the_least": 6, "near_means_within_angstrom": 0.35}, "Ru–O": {"least_angstrom": 2.06, "mean_angstrom": 2.28, "film_atoms": 6, "film_atoms_near_the_least": 5, "near_means_within_angstrom": 0.35}, "Ru–Ta": {"least_angstrom": 2.62, "mean_angstrom": 2.84, "film_atoms": 6, "film_atoms_near_the_least": 4, "near_means_within_angstrom": 0.35}}, "in_the_top_angstrom_of_a_cell_of_the_bare_face": "4 O and 2 Ta", "area_angstrom2": 80.1, "film_principal_strains": [0.069, -0.0033], "angle_as_laid_between_film_shortest_in_plane_bond_and_face_shortest_repeat_degrees": 20.8, "k_mesh": [5, 2, 1], "electron_barrier_with_HSE06_edges_eV": 0.99, "ceramic_HSE06_gap_on_its_mesh_eV": 4.79, "barrier_range_over_the_middle_atoms_eV": 0.64, "barrier_definition": "The bulk's HSE06 conduction edge, lined up on the electrostatic potential at the slab's middle atoms, less the slab's r²SCAN+rVV10 Fermi level. The range is the span of those atoms' line-ups. That span is between single sites of a thin, relaxed slab, and isn't the mean's error. In 173 test designs the innermost atoms alone moved the mean by at most about 0.25 eV.", "bulk_HSE06_and_r2SCAN_edges_seconds_on_16_CPUs": 100, "crystals": ["Ta₂O₅ is indexed in C2/c, with a = 12.782 Å, b = 4.846 Å, c = 5.512 Å, β = 104.2°, as DFT relaxed it. It started from the Crystallography Open Database's entry 1528678, of Nb2O5, which PET-MAD relaxed first.", "RuAl is indexed in Pm-3m, with a = 2.977 Å, as DFT relaxed it. It started from the Crystallography Open Database's entry 1527371, which PET-MAD relaxed first."], "structure_relaxed_by_PET_MAD": {"cell_angstrom": [[0.0, 5.512, 0.0], [-14.537, 0.0, 0.0], [0.0, 0.0, 30.44]], "elements": ["O", "O", "O", "O", "O", "O", "Ta", "Ta", "Ta", "Ta", "Ta", "Ta", "O", "O", "O", "O", "O", "O", "O", "O", "O", "O", "O", "O", "O", "O", "O", "O", "O", "O", "Ta", "Ta", "Ta", "Ta", "Ta", "Ta", "O", "O", "O", "O", "O", "O", "O", "O", "O", "O", "O", "O", "Ta", "Ta", "Ta", "Ta", "Ta", "Ta", "O", "O", "O", "O", "O", "O", "O", "O", "O", "O", "O", "O", "O", "O", "O", "O", "O", "O", "Ta", "Ta", "Ta", "Ta", "Ta", "Ta", "O", "O", "O", "O", "O", "O", "Al", "Al", "Al", "Al", "Al", "Al", "Ru", "Ru", "Ru", "Ru", "Ru", "Ru", "Al", "Al", "Al", "Al", "Al", "Al", "Ru", "Ru", "Ru", "Ru", "Ru", "Ru", "Al", "Al", "Al", "Al", "Al", "Al", "Ru", "Ru", "Ru", "Ru", "Ru", "Ru", "Al", "Al", "Al", "Al", "Al", "Al", "Ru", "Ru", "Ru", "Ru", "Ru", "Ru"], "positions_angstrom": [[-9.545, 0.429, 5.5], [-4.699, 0.429, 5.5], [-14.391, 0.429, 5.5], [-4.989, 3.185, 5.5], [-0.143, 3.185, 5.5], [-9.835, 3.185, 5.5], [-8.612, 4.433, 6.303], [-3.766, 4.433, 6.303], [-13.458, 4.433, 6.303], [-5.924, 1.677, 6.302], [-1.078, 1.677, 6.302], [-10.769, 1.677, 6.302], [-7.401, 2.927, 6.341], [-2.555, 2.927, 6.341], [-12.247, 2.927, 6.341], [-7.133, 0.17, 6.339], [-2.287, 0.17, 6.339], [-11.979, 0.17, 6.339], [-9.205, 4.53, 8.094], [-4.359, 4.53, 8.094], [-14.05, 4.53, 8.094], [-5.333, 1.773, 8.094], [-0.487, 1.773, 8.094], [-10.179, 1.773, 8.094], [-6.991, 3.645, 9.439], [-2.145, 3.645, 9.439], [-11.836, 3.645, 9.439], [-7.547, 0.889, 9.439], [-2.701, 0.889, 9.439], [-12.393, 0.889, 9.439], [-6.042, 2.117, 9.828], [-1.196, 2.117, 9.828], [-10.888, 2.117, 9.828], [-8.495, 4.873, 9.827], [-3.649, 4.873, 9.827], [-13.341, 4.873, 9.827], [-5.196, 0.32, 10.637], [-0.35, 0.32, 10.637], [-10.042, 0.32, 10.637], [-9.341, 3.076, 10.637], [-4.496, 3.076, 10.637], [-14.187, 3.076, 10.637], [-6.916, 2.012, 11.763], [-2.091, 1.985, 11.773], [-11.761, 2.002, 11.804], [-7.608, 4.762, 11.75], [-2.785, 4.765, 11.78], [-12.461, 4.734, 11.801], [-6.043, 0.176, 12.486], [-1.221, 0.207, 12.597], [-10.91, 0.187, 12.484], [-8.484, 2.945, 12.531], [-3.623, 2.942, 12.492], [-13.306, 2.964, 12.67], [-5.123, 4.183, 12.984], [-0.294, 4.184, 12.969], [-9.966, 4.182, 12.965], [-9.382, 1.422, 12.981], [-4.577, 1.436, 12.966], [-14.28, 1.419, 12.977], [-7.771, 3.409, 14.302], [-2.825, 3.302, 14.248], [-12.798, 3.212, 14.465], [-6.851, 0.561, 14.234], [-1.903, 0.544, 14.404], [-11.582, 0.54, 14.259], [-9.264, 5.265, 16.254], [-4.529, 5.186, 15.702], [-14.412, 5.008, 16.085], [-5.135, 2.396, 15.673], [-0.291, 2.237, 16.32], [-9.923, 2.46, 15.816], [-8.389, 3.525, 16.059], [-3.652, 3.504, 15.893], [-13.294, 3.482, 16.394], [-6.106, 0.746, 15.909], [-1.354, 0.684, 16.233], [-10.873, 0.757, 15.962], [-7.44, 1.955, 16.688], [-2.842, 1.984, 16.953], [-12.279, 1.698, 16.863], [-6.864, 4.718, 16.912], [-2.326, 4.501, 17.022], [-11.731, 4.607, 16.632], [-7.291, 4.966, 18.751], [-4.89, 6.856, 18.884], [-9.707, 8.643, 18.878], [-14.515, 5.025, 18.817], [-12.115, 6.931, 18.724], [-16.967, 8.699, 18.623], [-7.324, 7.681, 18.726], [-4.883, 4.071, 18.804], [-9.712, 5.877, 18.714], [-14.571, 7.802, 18.608], [-12.088, 4.204, 18.664], [-16.977, 5.957, 18.642], [-8.529, 6.82, 20.781], [-6.062, 8.659, 20.795], [-10.899, 5.037, 20.798], [-15.756, 6.848, 20.748], [-13.368, 8.697, 20.757], [-18.179, 5.012, 20.776], [-6.102, 5.915, 20.817], [-18.143, 7.778, 20.75], [-8.468, 4.062, 20.812], [-13.33, 5.962, 20.774], [-10.955, 7.777, 20.791], [-15.778, 4.096, 20.738], [-7.285, 5.009, 22.835], [-4.863, 6.846, 22.835], [-9.708, 8.684, 22.835], [-14.554, 5.009, 22.835], [-12.131, 6.846, 22.835], [-16.977, 8.684, 22.835], [-7.285, 7.765, 22.835], [-4.862, 4.09, 22.835], [-9.708, 5.928, 22.835], [-14.554, 7.765, 22.835], [-12.131, 4.09, 22.835], [-16.977, 5.928, 22.835], [-8.497, 6.846, 24.94], [-6.074, 8.684, 24.94], [-10.92, 5.009, 24.94], [-15.766, 6.846, 24.94], [-13.343, 8.684, 24.94], [-18.188, 5.009, 24.94], [-6.074, 5.928, 24.94], [-18.188, 7.765, 24.94], [-8.497, 4.09, 24.94], [-13.343, 5.928, 24.94], [-10.92, 7.765, 24.94], [-15.765, 4.09, 24.94]]}, "structure_relaxed_by_DFT": {"cell_angstrom": [[0.0, 5.512, 0.0], [-14.537, 0.0, 0.0], [0.0, 0.0, 30.44]], "elements": ["O", "O", "O", "O", "O", "O", "Ta", "Ta", "Ta", "Ta", "Ta", "Ta", "O", "O", "O", "O", "O", "O", "O", "O", "O", "O", "O", "O", "O", "O", "O", "O", "O", "O", "Ta", "Ta", "Ta", "Ta", "Ta", "Ta", "O", "O", "O", "O", "O", "O", "O", "O", "O", "O", "O", "O", "Ta", "Ta", "Ta", "Ta", "Ta", "Ta", "O", "O", "O", "O", "O", "O", "O", "O", "O", "O", "O", "O", "O", "O", "O", "O", "O", "O", "Ta", "Ta", "Ta", "Ta", "Ta", "Ta", "O", "O", "O", "O", "O", "O", "Al", "Al", "Al", "Al", "Al", "Al", "Ru", "Ru", "Ru", "Ru", "Ru", "Ru", "Al", "Al", "Al", "Al", "Al", "Al", "Ru", "Ru", "Ru", "Ru", "Ru", "Ru", "Al", "Al", "Al", "Al", "Al", "Al", "Ru", "Ru", "Ru", "Ru", "Ru", "Ru", "Al", "Al", "Al", "Al", "Al", "Al", "Ru", "Ru", "Ru", "Ru", "Ru", "Ru"], "positions_angstrom": [[-9.545, 0.429, 5.5], [-4.699, 0.429, 5.5], [-14.391, 0.429, 5.5], [-4.989, 3.185, 5.5], [-0.143, 3.185, 5.5], [-9.835, 3.185, 5.5], [-8.612, 4.433, 6.303], [-3.766, 4.433, 6.303], [-13.458, 4.433, 6.303], [-5.924, 1.677, 6.302], [-1.078, 1.677, 6.302], [-10.769, 1.677, 6.302], [-7.401, 2.927, 6.341], [-2.555, 2.927, 6.341], [-12.247, 2.927, 6.341], [-7.133, 0.17, 6.339], [-2.287, 0.17, 6.339], [-11.979, 0.17, 6.339], [-9.205, 4.53, 8.094], [-4.359, 4.53, 8.094], [-14.05, 4.53, 8.094], [-5.333, 1.773, 8.094], [-0.487, 1.773, 8.094], [-10.179, 1.773, 8.094], [-6.991, 3.645, 9.439], [-2.145, 3.645, 9.439], [-11.836, 3.645, 9.439], [-7.547, 0.889, 9.439], [-2.701, 0.889, 9.439], [-12.393, 0.889, 9.439], [-6.042, 2.117, 9.828], [-1.196, 2.117, 9.828], [-10.888, 2.117, 9.828], [-8.495, 4.873, 9.827], [-3.649, 4.873, 9.827], [-13.341, 4.873, 9.827], [-5.196, 0.32, 10.637], [-0.35, 0.32, 10.637], [-10.042, 0.32, 10.637], [-9.341, 3.076, 10.637], [-4.496, 3.076, 10.637], [-14.187, 3.076, 10.637], [-6.92, 2.019, 11.735], [-2.085, 1.999, 11.746], [-11.756, 2.012, 11.77], [-7.612, 4.772, 11.726], [-2.782, 4.767, 11.749], [-12.465, 4.748, 11.767], [-6.058, 0.204, 12.519], [-1.223, 0.224, 12.589], [-10.921, 0.208, 12.51], [-8.469, 2.967, 12.546], [-3.601, 2.968, 12.538], [-13.296, 2.983, 12.664], [-5.12, 4.2, 12.956], [-0.291, 4.199, 12.958], [-9.966, 4.195, 12.945], [-9.387, 1.439, 12.969], [-4.584, 1.453, 12.944], [-14.279, 1.432, 12.963], [-7.736, 3.439, 14.262], [-2.836, 3.301, 14.259], [-12.76, 3.237, 14.413], [-6.861, 0.568, 14.239], [-1.959, 0.565, 14.331], [-11.599, 0.538, 14.244], [-9.239, 5.346, 16.288], [-4.504, 5.242, 15.605], [-14.39, 5.1, 16.027], [-5.126, 2.4, 15.639], [-0.309, 2.301, 16.219], [-9.956, 2.556, 15.737], [-8.423, 3.583, 16.017], [-3.699, 3.57, 15.941], [-13.31, 3.541, 16.365], [-6.086, 0.778, 15.932], [-1.353, 0.739, 16.145], [-10.876, 0.822, 15.97], [-7.481, 1.993, 16.561], [-2.818, 1.991, 16.942], [-12.327, 1.727, 16.775], [-6.823, 4.701, 16.904], [-2.249, 4.53, 16.934], [-11.714, 4.621, 16.528], [-7.332, 5.073, 18.686], [-4.889, 6.78, 18.788], [-9.702, 8.562, 18.78], [-14.519, 5.052, 18.74], [-12.136, 7.024, 18.62], [-17.005, 8.735, 18.545], [-7.283, 7.699, 18.6], [-4.965, 4.009, 18.611], [-9.751, 5.854, 18.571], [-14.582, 7.852, 18.495], [-12.093, 4.26, 18.572], [-16.964, 5.964, 18.566], [-8.529, 6.812, 20.661], [-6.062, 8.642, 20.712], [-10.892, 5.035, 20.709], [-15.767, 6.851, 20.669], [-13.374, 8.714, 20.669], [-18.204, 4.979, 20.66], [-6.1, 5.918, 20.722], [-18.159, 7.773, 20.621], [-8.462, 4.057, 20.689], [-13.328, 5.984, 20.662], [-10.962, 7.775, 20.689], [-15.793, 4.101, 20.632], [-7.295, 5.014, 22.727], [-4.872, 6.851, 22.727], [-9.718, 8.689, 22.727], [-14.563, 5.014, 22.727], [-12.14, 6.851, 22.727], [-16.986, 8.689, 22.727], [-7.295, 7.77, 22.728], [-4.872, 4.095, 22.728], [-9.718, 5.933, 22.728], [-14.563, 7.77, 22.728], [-12.14, 4.095, 22.728], [-16.986, 5.933, 22.728], [-8.506, 6.851, 24.832], [-6.083, 8.689, 24.832], [-10.929, 5.014, 24.832], [-15.775, 6.851, 24.832], [-13.352, 8.689, 24.832], [-18.198, 5.014, 24.832], [-6.083, 5.933, 24.833], [-18.198, 7.77, 24.833], [-8.506, 4.095, 24.833], [-13.352, 5.933, 24.833], [-10.929, 7.77, 24.833], [-15.775, 4.095, 24.833]]}, "notes_on_the_results": {"warnings": ["By PET-MAD's energies of known phases, these two would react, by 0.28 eV an atom. This is their contact before any new phase has grown."]}, "run_times": ["search of a film's placings with PET-MAD (132 atoms): 94 s on 16 vCPUs (AMD EPYC).", "r²SCAN+rVV10 relaxation of a slab, 5 runs (48 to 132 atoms): 99 to 617 s each on 16 vCPUs (AMD EPYC, Intel Xeon).", "r²SCAN+rVV10 levels of a slab (132 atoms): 73 s on 16 vCPUs (AMD EPYC)."]}